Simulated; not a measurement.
{"formula": "Bi2Te2Se", "space_group": "R-3m", "property": "effective masses", "method": {"name": "r²SCAN+rVV10 without spin–orbit coupling or phonons, as the bare bands' conductivity masses, averaged over each edge's carriers at 300 K", "program": "The DFT code and BoltzTraP2 26.3.1", "known_error": "In our tests on two lead chalcogenides, of whose gaps spin–orbit coupling takes much, masses without it were about four times the measured ones or more."}, "notes": ["A carrier's mass is the harmonic mean over directions.", "The distance to the next band is the least at one k-point, among the states within 0.1 eV of the edge.", "Coordinates of k are in the reciprocal axes of the conventional cell.", "The remaining notes are on the crystal's structure and ground state.", "The ground state's two gaps alone don't show whether spin–orbit coupling has inverted the bands.", "Without spin–orbit coupling, the gap in r²SCAN+rVV10 of a compound of Pb, Bi or Po can be far wider than the real one, as it is in PbTe and Bi₂Te₃.", "With spin–orbit coupling a gap in r²SCAN+rVV10 is usually too narrow, unless the bands are inverted, so it needn't be nearer the real one than the gap without."], "caution": "Some of these results are doubtful; see the notes after them.", "values": {"electron_mass_mₑ": 0.13, "electron_masses_by_direction_mₑ": {"in the ab plane": 0.1, "along c": 0.29}, "electron_density_of_states_mass_mₑ": 0.13, "effective_density_of_conduction_states_at_300_K_per_cm3": 1.2e+18, "conduction_bottom_at": "Γ", "distance_to_the_next_conduction_band_eV": 0.67, "hole_mass_mₑ": 0.25, "hole_masses_by_direction_mₑ": {"in the ab plane": 0.23, "along c": 0.31}, "hole_density_of_states_mass_mₑ": 0.23, "effective_density_of_valence_states_at_300_K_per_cm3": 2.8e+18, "valence_top_at": "Γ", "distance_to_the_next_valence_band_eV": 0.81}, "structure": {"cell": {"a": 4.302, "c": 30.935}, "sites": [["Bi", "6c", 0, 0, 0.3931], ["Te", "6c", 0, 0, 0.2168], ["Se", "3a", 0, 0, 0]], "relaxed_in": "r²SCAN+rVV10", "starting_structure": "a calculated one from the Materials Project"}, "ground_state": {"method": "r²SCAN+rVV10", "program": "dft", "energy_above_hull_meV_per_atom": 0, "magnetic_order": "none"}, "notes_on_the_results": {"notes": ["Spin–orbit coupling, which is left out, takes much of HSE06's gap, so the real masses may be far from these, and even several times lighter.", "Spin–orbit coupling may invert these bands, which would make these masses false.", "With spin–orbit coupling the conduction bottom is at a point near k = (0, 0, 0.17), so the electrons' masses may differ from these.", "With spin–orbit coupling the valence top is at a point near k = (0, 0.08, 0.96), so the holes' masses may differ from these."]}, "run_times": {"this_property": ["r²SCAN+rVV10 single point with band energies, 2 runs (5 atoms, 147 k-points): 9 s (bands at 48 k-points) and 20 s (bands at 120 k-points) on 4 vCPUs.", "r²SCAN+rVV10 single point with band energies, 4 runs (5 atoms, 147 k-points): from 7 s (bands at 181 k-points) to 22 s (bands at 320 k-points) on 16 vCPUs, summing to 53 s.", "BoltzTraP2, band interpolation and Boltzmann transport (5 atoms, 2 bands, 551 irreducible k-points): 25 s on 4 vCPUs (AMD EPYC).", "Together these used 18 vCPU-minutes."]}}